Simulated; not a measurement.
{"formula": "MgZn2F6", "space_group": "P4_2/mnm", "property": "Seebeck coefficient against doping and temperature", "of": {"carriers": "holes"}, "method": {"name": "Boltzmann equation at a constant relaxation time, on HSE06's bands with spin–orbit coupling, as our own script fitted them to its levels and r²SCAN's", "program": "The DFT code and BoltzTraP2 26.3.1", "known_error": "In our only tests with gaps over 1 eV in r²SCAN, on three oxides and TiCoSb, whose gaps reach 2.2 eV, it fell short of all 14 measured coefficients, typically by a third. Our checks add no k-points between the lines that a note describes, so a value can occasionally be off by several times what they show, above all where many bands cross near an edge, as in a supercell."}, "notes": ["Each mass is that of one parabolic band with as many holes and the same conductivity or Seebeck coefficient.", "The values without an axis are for grains of all orientations side by side.", "While one sign of carrier conducts, the coefficient depends on how the relaxation time changes with energy, and not on its length. The second set of values has scattering in proportion to the density of states, which in doped crystals missed measurements by more, nearly always falling short, and sometimes had the wrong sign.", "Doping only moves the Fermi level in the static crystal's bands, which is crude at 10²¹ per cm³. Phonon drag and polarons are left out, and whether the crystal can be so doped or so heated isn't calculated.", "The remaining notes are on the crystal's structure and ground state.", "The gap of a halide in r²SCAN is typically 25 to 35% too narrow, by our tests."], "caution": "Some of these results are doubtful; see the notes after them.", "values": {"net_doping_per_cm3": [1e+18, 1e+19, 1e+20, 1e+21], "seebeck_coefficient_microvolt_per_K": {"300 K": [770, 572, 374, 176], "600 K": [829, 630, 432, 234], "900 K": [862, 664, 465, 267]}, "seebeck_coefficient_with_scattering_by_density_of_states_microvolt_per_K": {"300 K": [758, 559, 361, 163], "600 K": [812, 613, 415, 216], "900 K": [849, 650, 452, 254]}, "seebeck_coefficient_by_axis_microvolt_per_K": {"a": {"300 K": [776, 577, 379, 182], "600 K": [837, 638, 440, 242], "900 K": [870, 672, 473, 275]}, "c": {"300 K": [755, 556, 358, 156], "600 K": [796, 597, 399, 198], "900 K": [822, 624, 425, 225]}}, "conductivity_over_relaxation_time_1e18_per_ohm_m_s": {"300 K": [0.0099, 0.099, 0.98, 9.5], "600 K": [0.0082, 0.082, 0.82, 7.9], "900 K": [0.0069, 0.069, 0.69, 6.7]}, "conductivity_over_relaxation_time_by_axis_1e18_per_ohm_m_s": {"a": {"300 K": [0.011, 0.11, 1.1, 11], "600 K": [0.0098, 0.098, 0.98, 9.6], "900 K": [0.0086, 0.086, 0.86, 8.4]}, "c": {"300 K": [0.0072, 0.072, 0.71, 6.6], "600 K": [0.0049, 0.049, 0.49, 4.5], "900 K": [0.0035, 0.035, 0.35, 3.2]}}, "fermi_level_below_the_valence_band_top_eV": {"300 K": [-0.18, -0.12, -0.06, 0.01], "600 K": [-0.4, -0.28, -0.16, -0.04], "900 K": [-0.64, -0.46, -0.28, -0.1]}, "conductivity_mass_in_electron_masses": {"300 K": [2.9, 2.9, 2.9, 3.0], "600 K": [3.4, 3.4, 3.4, 3.6], "900 K": [4.1, 4.1, 4.1, 4.2]}, "seebeck_mass_in_electron_masses": {"300 K": [8.6, 8.5, 8.5, 7.8], "600 K": [6.7, 6.7, 6.7, 6.4], "900 K": [5.8, 5.8, 5.8, 5.6]}, "highest_power_factor_over_relaxation_time_1e10_W_per_m_K2_s": {"300 K": 30, "600 K": 43, "900 K": 48}, "doping_at_that_power_factor_per_cm3": {"300 K": 1e+21, "600 K": 1e+21, "900 K": 1e+21}, "seebeck_coefficient_at_that_power_factor_microvolt_per_K": {"300 K": 176, "600 K": 234, "900 K": 267}, "gap_of_these_bands_eV": 6.96}, "structure": {"cell": {"a": 4.677, "c": 9.3}, "sites": [["Mg", "2a", 0, 0, 0], ["Zn", "4e", 0, 0, 0.3336], ["F", "4f", 0.2996, 0.2996, 0], ["F", "8j", 0.3046, 0.3046, 0.3365]], "relaxed_in": "r²SCAN", "starting_structure": "a calculated one from the Alexandria database"}, "ground_state": {"method": "r²SCAN", "program": "dft", "energy_above_hull_meV_per_atom": 2, "magnetic_order": "none"}, "notes_on_the_results": {"notes": ["The bands are r²SCAN's, corrected by a fit to HSE06's own levels at 36 k-points. Near the edges the fit misses a point that is left out of it by about 3 meV, on average.", "The bands have a gap of 6.96 eV, against a gap of 5.17 eV in r²SCAN with spin–orbit coupling.", "Within 0.3 eV of their top, the valence bands have maxima at a point near k = (0.35, 0.13, 0) (one valley) and at R (2 valleys, shared by 2 bands, 0.17 eV lower). Here k is in the reciprocal axes of the conventional cell. Valleys with a barrier of under 15 meV between them count as one. Where two bands cross, the interpolation can make the crossing look like a valley.", "The sums count the calculated bands' states within 1.2 eV of the band edges, with BoltzTraP2's limit on the Fermi function's argument (fd._FD_XMAX) set to 60. For the second set, our script finds the mean squared velocity at each energy in bins of 0.005 meV, on up to eight randomly shifted k-meshes.", "BoltzTraP2 interpolated the bands from 396 k-points that symmetry leaves distinct, and misses further points near the edges by about 2 meV. The crystal's lattice planes lie up to 9.3 Å apart, so each k-point near a band edge was put on a line of 12 across the zone, at right angles to those planes. As a check, the sums were repeated with lines of half as many, and with a Fourier series that is smoother from one line to the next, each time with other random shifts. That changes the given tables of Seebeck coefficients and conductivities by 2% or less, with a coefficient's size taken as at least 86 μV/K and at most 500.", "The highest power factor is sought among the dopings of 10¹⁷ to 10²¹ per cm³ that give the coefficient the carriers' own sign, and leave the Fermi level within 0.5 eV of the gap. At 300, 600 and 900 K it is still rising at one of those limits."]}, "run_times": {"this_property": ["r²SCAN+SOC single point with band energies, 7 runs (18 atoms, 75 k-points): from 8 s (bands at 6 k-points) to 26 s (bands at 69 k-points) on 16 vCPUs (AMD EPYC), summing to 1.9 min.", "Gaussian-process model of a hybrid's correction to the bands, 3 runs: 2 s each on 4 vCPUs (Intel Xeon), summing to 6 s.", "HSE06+SOC single point with band energies, 2 runs (18 atoms, 18 k-points, light settings): 76 s (bands at 12 k-points) and 1.9 min (bands at 18 k-points) on 16 vCPUs (AMD EPYC).", "r²SCAN+SOC single point with band energies, 3 runs (18 atoms, 75 k-points, bands at 73 k-points): 19 to 25 s each on 16 vCPUs (Intel Xeon), summing to 64 s.", "BoltzTraP2, band interpolation and Boltzmann transport, 3 runs (18 atoms, 13 bands): from 28 s (266 irreducible k-points) to 31 s (396 irreducible k-points) on 4 vCPUs (AMD EPYC), summing to 89 s.", "BoltzTraP2, band interpolation and search for valleys (18 atoms, 13 bands, 183 irreducible k-points): 2 s on 4 vCPUs (AMD EPYC).", "Together these used 1.7 vCPU-hours."]}}